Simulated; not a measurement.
{"formula": "HfVB4", "space_group": "Immm", "property": "optical response and colour of a metal", "method": {"name": "r²SCAN", "program": "dft", "known_error": "In our tests on 21 metals, its reflectance near 633 nm missed the measured one by 4 percentage points in the median, but by 19 to 28 in copper, TiN and AuAl₂, and in an earlier test by 38 in VN."}, "notes": ["The spectrum is that of independent particles, without local fields or spin–orbit coupling. The free electrons' damping isn't calculated, but taken as 0.1 eV. The transitions between bands are smeared by 0.1 eV, and their lifetimes, which would smooth peaks and dips, are left out.", "A reflectance is a flat surface's at normal incidence, and the colour is that of its mirror reflection in daylight. They and ε are means over polarisations. The film is free-standing and has that mean ε, and the sunlight is AM1.5G. The sphere is far smaller than the wavelength, and a value for a range is a mean over photon energy.", "These are the figures of the magnetic order that is given, and can change much with that order. The plasma energy and colour can be far off if the moments are false.", "The lowest plasmon is taken as the first energy at which ε₁ rises through zero with an ε₂ under 2, or under 5 if that zero is sharp. The strongest peak of energy loss can lie far higher. Over 8 eV ε₁ often grazes zero, so the plasmon can be many eV wide, and another zero could have counted. Its energy hasn't been tested against measurement.", "The remaining notes are on the crystal's structure and ground state.", "r²SCAN can give a metal moments that are too large, or that the real one lacks, and can choose the wrong order."], "values": {"unscreened_plasma_energy_of_free_electrons_eV": 5.06, "least_unscreened_plasma_energy_over_polarisations_eV": 4.62, "polarisation_of_plasmon_and_onset": "along c", "lowest_plasmon_eV": 22.13, "interband_onset_eV": null, "reflectance_percent": {"450 nm": 44, "550 nm": 49, "633 nm": 53, "650 nm": 54}, "permittivity_at_633_nm": {"ε1": 0.16, "ε2": 19}, "interband_ε2": {"0.5 eV": 29, "0.75 eV": 31, "1 eV": 26, "1.25 eV": 24, "1.5 eV": 23, "2 eV": 18, "3 eV": 14, "5 eV": 11}, "colour_CIELAB": {"L*": 76, "a*": 2, "b*": 5, "C*": 5}, "sunlight_absorbed_by_an_opaque_piece_percent": 45, "daylight_through_a_10_nm_film_percent": 28, "width_of_hyperbolic_range_eV": 0.0, "absorption_of_a_small_sphere_in_water_um2_per_um3": {"400 to 700 nm": 15, "700 to 1350 nm": 5.7}, "mean_interband_ε2_from_800_to_2500_nm": 27}, "structure": {"cell": {"a": 3.069, "b": 5.288, "c": 6.627}, "sites": [["Hf", "2a", 0, 0, 0], ["V", "2c", 0.5, 0.5, 0], ["B", "8l", 0, 0.334, 0.2478]], "relaxed_in": "r²SCAN", "starting_structure": "a calculated one from the Open Quantum Materials Database"}, "ground_state": {"method": "r²SCAN", "program": "dft", "energy_above_hull_meV_per_atom": 77, "magnetic_order": "ferromagnetic"}, "notes_on_the_results": {"notes": ["The free electrons' plasma energy is 5.06 eV (4.6 along a, 5.2 along b and 5.3 along c). The plasmon is given for light polarised along c, where the crystal conducts best. That polarisation's ε₁ first rises through zero at 1.31 eV, but with an ε₂ of 26 that is too damped to count as a plasmon. The lowest zero that is sharp, or has little loss, is the plasmon at 22.13 eV.", "Up to 8 eV, the mean ε₂ of the transitions between bands has a local peak of 31 at 0.7 eV. For light polarised along c, the ε₂ of the transitions between bands is already over 1 at 0.3 eV, the lowest energy that is looked at, so no onset is given. A clear window, in which it stays under 1 just above the plasmon, is looked for only where the plasmon lies under 5 eV.", "At 633 nm, by axis, ε is 5.5 + 19i along a, −4.1 + 19i along b and −1.0 + 18i along c. Depending on the polarisation, it reflects 49% along a, 57% along b and 53% along c, a contrast of 8 points.", "The absorption of a small sphere of it in water has no strong, clear peak between 0.5 and 5 eV, but rises to 39 μm² per μm³ by 5 eV. The sphere's plasmon needs ε₁ near −3.5 and a small ε₂.", "From 5.30 eV to 7.20 eV, ε₁ is negative for one polarisation and positive for another, and that is the widest of several such stretches. But to count as hyperbolic it has to be larger in size than ε₂ in both, and no such range is 0.05 eV wide. Within that stretch it comes nearest at 6.57 eV, where ε is 0.52 + 8.7i along a, 2.2 + 10i along b and −2.0 + 9.4i along c.", "The remaining notes are on the crystal's structure and ground state.", "Another structure of this formula, one built by analogy with a form of HfTaB₄, in space group P6/mmm, lies 36 meV per atom below the crystal."]}, "run_times": {"this_property": ["r²SCAN single point with independent-particle optics (6 atoms, 2,048 k-points, 1,024-point k-mesh for the optics, 58 bands, k·p interpolation between the k-points, spin-polarised): 24 s on 16 vCPUs (Intel Xeon)."]}}